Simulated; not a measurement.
{"formula": "BaCaAuSi3", "space_group": "Fmmm", "property": "plasma frequency and Fermi velocity", "method": {"name": "r²SCAN", "program": "The DFT code and BoltzTraP2 26.3.1", "known_error": "In our tests on 28 metals, its plasma frequencies missed the measured ones by 13% in the median and were mostly too high, most of all in the magnets Fe and FeSn, at 1.7 and 2.6 times the measured."}, "notes": ["BoltzTraP2 interpolated the bands from 320 irreducible k-points. The sums over the Fermi surface are at 300 K, without spin–orbit coupling. The plasma frequency is Drude's, unscreened. All electrons are taken to have one mean free path λ, which isn't calculated. Correlations that make electrons heavier are left out."], "structure": {"cell": {"a": 8.377, "b": 9.414, "c": 14.588}, "sites": [["Ba", "8f", 0.25, 0.25, 0.25], ["Ca", "8h", 0, 0.2451, 0], ["Au", "8i", 0, 0, 0.3395], ["Si", "8i", 0, 0, 0.1607], ["Si", "16n", 0.2449, 0, 0.0794]], "relaxed_in": "r²SCAN", "starting_structure": "a calculated one from the Open Quantum Materials Database"}, "values": {"plasma_frequency_eV": 1.62, "rms_fermi_velocity_1e5_m_per_s": 3.6, "resistivity_times_mean_free_path_1e-16_ohm_m2": 73.7, "lowest_plasma_frequency_eV": 1.1, "highest_plasma_frequency_eV": 2.23, "resistivity_times_mean_free_path_along_best_axis_1e-16_ohm_m2": 39.9, "resistivity_times_mean_free_path_along_worst_axis_1e-16_ohm_m2": 157}, "ground_state": {"method": "r²SCAN", "program": "dft", "energy_above_hull_meV_per_atom": 47, "magnetic_order": "none"}, "notes_on_the_results": {"notes": ["The plasma frequency is 2.23 eV along a, 1.29 along b and 1.10 along c, with a root mean square of 1.62. On their own k-mesh, these sums have 0.18 states per eV and atom at the Fermi level.", "The resistivity times λ is 39.9 × 10⁻¹⁶ Ω m² along a, 108 along b and 157 along c, with a harmonic mean of 73.7."]}, "run_times": {"this_property": ["r²SCAN single point with band energies, 5 runs (12 atoms, 189 k-points): from 8 s (bands at 129 k-points) to 21 s (bands at 320 k-points) on 16 vCPUs (AMD EPYC), summing to 75 s.", "BoltzTraP2, band interpolation and Boltzmann transport, 3 runs (12 atoms, 6 bands): from 3 s (58 irreducible k-points) to 4 s (320 irreducible k-points) on 4 vCPUs (AMD EPYC), summing to 10 s.", "Together these used 21 vCPU-minutes."]}}